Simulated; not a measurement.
{"formula": "Ni6IrZn2", "space_group": "C2/m", "property": "relaxed structure and formation energy", "method": {"name": "r²SCAN", "program": "dft", "known_error": "On magnetic metals in our tests, it missed measured formation enthalpies by 0.08 eV per atom and volumes by 2% on average. Its competing phases and elements may have used any of our builds. Put on one zero, their energies agreed within 0.13 meV per atom in nine of ten, but about one magnetic run in fifty ended in another state."}, "notes": ["A learned potential took the relaxation's first steps, and DFT finished it. No distortion of lower symmetry was looked for, except any that an order of spins or orbitals brings, so the crystal may be unstable against one.", "The values with spin–orbit coupling rest on a further run, with no atom moved and the spins started along c. All the others leave it out.", "The hull is built from a list of measured and predicted phases of these elements, in the same method. Most of those were relaxed by a learned potential and then loosely by DFT, which in a few left the potential's cell as it was.", "In our tests the cohesive energies of 22 transition metals missed by 0.4 eV per atom on average, and a compound carries its elements' errors in proportion.", "The states at the Fermi level are averaged over about 0.1 eV.", "A label such as Ni1 counts that element's sites, in the structure's order.", "The formation energy is relative to ferromagnetic fcc Ni, fcc Ir and hcp Zn.", "Our list of phases has no other structure of this formula, so none was compared."], "caution": "Some of these results are doubtful; see the notes after them.", "values": {"formation_energy_eV_per_atom": -0.031, "energy_above_hull_meV_per_atom": 87, "cohesive_energy_eV_per_atom": 4.25, "band_gap_eV": 0.0, "states_at_fermi_level_per_eV_per_atom": 0.88, "unenhanced_sommerfeld_coefficient_mJ_per_K2_per_mol_of_atoms": 2.08, "density_g_per_cm3": 10.69, "volume_Å3_per_atom": 11.65, "magnetic_order": "antiferromagnetic", "kind_of_order_is_decided_in_this_method": false, "net_moment_μB_per_formula_unit": 0.0, "formation_energy_with_spin_orbit_eV_per_atom": -0.036, "band_gap_with_spin_orbit_eV": 0.0, "states_at_fermi_level_with_spin_orbit_per_eV_per_atom": 0.9, "dimensions_of_bonding": 3, "is_polar": false, "nearest_neighbours_Å": {"Ni–Zn": 2.42, "Ni–Ni": 2.49, "Ni–Ir": 2.51}, "neighbours": {"Ni1": "4 Zn (1 at 2.42, 1 at 2.49 and 2 at 2.50 Å) and 7 Ni at 2.50 to 2.79 Å", "Ni2": "7 Ni at 2.49 to 2.56 Å, 3 Ir (1 at 2.51 and 2 at 2.52 Å) and 2 Zn at 2.52 Å [cuboctahedron]", "Ni3": "7 Ni at 2.49 to 2.55 Å, 3 Zn (2 at 2.50 and 1 at 2.52 Å) and 2 Ir at 2.54 Å [cuboctahedron]", "Ir": "10 Ni (2 at 2.51, 4 at 2.52 and 4 at 2.54 Å) and 2 Ir at 2.55 Å [cuboctahedron]", "Zn": "9 Ni at 2.42 to 2.52 Å and 2 Zn at 2.55 Å"}, "shortest_distances_of_other_pairs_Å": {"Ir–Zn": 3.56}, "lowest_mixture_of_other_formulas": [{"formula": "NiZn", "space_group": "P4/mmm", "share_of_atoms": 0.444, "formation_energy_eV_per_atom": -0.254, "structure_is_from": "the Materials Project"}, {"formula": "Ni", "share_of_atoms": 0.333}, {"formula": "NiIr", "space_group": "I4_1/amd", "share_of_atoms": 0.222, "formation_energy_eV_per_atom": -0.021, "structure_is_from": "Alexandria"}], "energy_above_that_mixture_meV_per_atom": 87}, "structure": {"cell": {"a": 8.283, "b": 2.551, "c": 9.967, "beta": 95.12}, "sites": [["Ni", "4i", 0.1393, 0, 0.4309], ["Ni", "4i", 0.2852, 0, 0.1101], ["Ni", "4i", 0.4314, 0, 0.782], ["Ir", "2a", 0, 0, 0], ["Zn", "4i", 0.1451, 0, 0.6741]], "relaxed_in": "r²SCAN", "before_relaxation": {"source": "a calculated one from the Alexandria database", "space_group": "C2/m", "cell": {"a": 8.381, "b": 2.585, "c": 10.076, "beta": 94.97}, "sites": [["Ni", "4i", 0.1375, 0, 0.4317], ["Ni", "4i", 0.2843, 0, 0.1085], ["Ni", "4i", 0.4315, 0, 0.7824], ["Ir", "2a", 0, 0, 0], ["Zn", "4i", 0.1464, 0, 0.6756]]}}, "notes_on_the_results": {"notes": ["The magnetic order is undecided, since the lowest states are too close to rank with confidence. DFT often gives a metal weak moments that the real one lacks, so this one's may not be real."]}, "run_times": {"relaxation_and_ground_state": ["The learned potential PET-OMat, first guess at the structure, which DFT may not use (9 atoms): 8 s on 4 vCPUs (AMD EPYC).", "r²SCAN single point, 2 runs (9 atoms): 13 s (405 k-points, light settings) and 19 s (90 k-points, spin-polarised) on 4 vCPUs (AMD EPYC).", "r²SCAN single point, 45 runs: from 10 s (9 atoms, 400 k-points, spin-polarised, light settings) to 92 s (18 atoms, 192 k-points, spin-polarised, light settings) on 16 vCPUs, summing to 22 min.", "r²SCAN relaxation, 4 runs (9 atoms): from 17 s (900 k-points, 5 steps) to 54 s (900 k-points, spin-polarised, 4 steps) on 16 vCPUs, summing to 2.2 min.", "r²SCAN single point (9 atoms, 405 k-points, spin-polarised, light settings): 69 s on 16 vCPUs (AMD EPYC).", "r²SCAN single point with band energies, 2 runs (9 atoms, 900 k-points, spin-polarised): 48 s (bands at 293 k-points) and 50 s (bands at 292 k-points) on 16 vCPUs (AMD EPYC).", "r²SCAN single point with density of states (9 atoms, 192 k-points, 1,536-point k-mesh for the density of states, spin-polarised): 47 s on 16 vCPUs (AMD EPYC).", "r²SCAN+SOC single point with density of states (9 atoms, 192 k-points, 1,536-point k-mesh for the density of states): 2.4 min on 16 vCPUs (AMD EPYC).", "Together these used 8.0 vCPU-hours."]}}